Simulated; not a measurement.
{"formula": "Sc2CuSi", "space_group": "Amm2", "property": "relaxed structure and formation energy", "method": {"name": "r²SCAN", "program": "dft", "known_error": "On alloys and other crystals with few anions or none in our tests, it missed measured formation enthalpies by 0.05 eV per atom and volumes by 1.5% on average. Its competing phases and elements may have used any of our builds. Put on one zero, their energies agreed within 0.13 meV per atom in nine of ten, but about one magnetic run in fifty ended in another state."}, "notes": ["A learned potential took the relaxation's first steps, and DFT finished it. No distortion of lower symmetry was looked for, except any that an order of spins or orbitals brings, so the crystal may be unstable against one.", "The hull is built from a list of measured and predicted phases of these elements, in the same method. Most of those were relaxed by a learned potential and then loosely by DFT, which in a few left the potential's cell as it was.", "In our tests the cohesive energies of 22 transition metals missed by 0.4 eV per atom on average, and a compound carries its elements' errors in proportion.", "The states at the Fermi level are averaged over about 0.1 eV.", "A label such as Sc1 counts that element's sites, in the structure's order.", "The formation energy is relative to hcp Sc (ferromagnetic in r²SCAN, unlike the real metal; the moments lower that metal by about 40 meV per Sc atom), fcc Cu and diamond Si."], "values": {"formation_energy_eV_per_atom": -0.579, "energy_above_hull_meV_per_atom": 37, "cohesive_energy_eV_per_atom": 4.73, "band_gap_eV": 0.0, "states_at_fermi_level_per_eV_per_atom": 0.49, "unenhanced_sommerfeld_coefficient_mJ_per_K2_per_mol_of_atoms": 1.16, "density_g_per_cm3": 4.12, "volume_Å3_per_atom": 18.28, "magnetic_order": "none", "dimensions_of_bonding": 3, "is_polar": true, "nearest_neighbours_Å": {"Cu–Si": 2.42, "Sc–Cu": 2.79, "Sc–Si": 2.79}, "neighbours": {"Sc1": "4 Si at 2.79 Å, 3 Cu (2 at 2.85 and 1 at 2.86 Å) and 6 Sc (2 at 3.42 and 4 at 3.47 Å)", "Sc2": "4 Cu at 2.79 Å, 3 Si (1 at 2.85 and 2 at 2.86 Å) and 6 Sc (2 at 3.42 and 4 at 3.47 Å)", "Cu": "2 Si at 2.42 Å (106° apart) and 7 Sc (4 at 2.79, 2 at 2.85 and 1 at 2.86 Å)", "Si": "2 Cu at 2.42 Å (106° apart) and 7 Sc (4 at 2.79, 1 at 2.85 and 2 at 2.86 Å)"}, "shortest_distances_of_other_pairs_Å": {"Cu–Cu": 3.78, "Si–Si": 3.78}, "lowest_mixture_of_other_formulas": [{"formula": "Sc5Si3", "space_group": "P6_3/mcm", "share_of_atoms": 0.571, "formation_energy_eV_per_atom": -0.81, "structure_is_from": "the Materials Project"}, {"formula": "ScCu2", "space_group": "I4/mmm", "share_of_atoms": 0.321, "formation_energy_eV_per_atom": -0.245, "structure_is_from": "the Materials Project"}, {"formula": "ScCuSi", "space_group": "P-62m", "share_of_atoms": 0.107, "formation_energy_eV_per_atom": -0.696, "structure_is_from": "the Materials Project"}], "energy_above_that_mixture_meV_per_atom": 37}, "structure": {"cell": {"a": 3.872, "b": 3.779, "c": 9.995}, "sites": [["Sc", "2a", 0, 0, 0], ["Sc", "2b", 0.5, 0, 0.2823], ["Cu", "2a", 0, 0, 0.7134], ["Si", "2b", 0.5, 0, 0.5676]], "relaxed_in": "r²SCAN", "before_relaxation": {"source": "a calculated one from the Alexandria database", "space_group": "Amm2", "cell": {"a": 3.91, "b": 3.747, "c": 10.05}, "sites": [["Sc", "2a", 0, 0, 0], ["Sc", "2b", 0.5, 0, 0.2852], ["Cu", "2a", 0, 0, 0.7149], ["Si", "2b", 0.5, 0, 0.5674]]}}, "notes_on_the_results": {"notes": ["Another structure of this formula, one from Alexandria in space group P2_1/m, lies 1 meV per atom below the crystal, which counts as a tie, and has nearly the same volume.", "No lower state came from starting with parallel or opposed spins."]}, "run_times": {"relaxation_and_ground_state": ["The learned potential PET-MAD, first guess at the structure, which DFT may not use (4 atoms): 15 s on 4 vCPUs (AMD EPYC).", "r²SCAN single point, 11 runs: from 14 s (4 atoms, 480 k-points, light settings) to 60 s (8 atoms, 240 k-points, spin-polarised, light settings) on 4 vCPUs (Intel Xeon), summing to 5.8 min.", "r²SCAN relaxation (4 atoms, 480 k-points, 5 steps): 23 s on 4 vCPUs (Intel Xeon).", "r²SCAN relaxation (4 atoms, 2,880 k-points, 6 steps): 39 s on 16 vCPUs (Intel Xeon).", "r²SCAN single point with band energies (4 atoms, 576 k-points, bands at 491 k-points): 33 s on 4 vCPUs (Intel Xeon).", "Together these used 38 vCPU-minutes."]}}